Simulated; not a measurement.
{"formula": "BaGa2Si2O8", "space_group": "C2/c", "property": "point defect", "of": {"defect": "N on O's site", "site": ["O", "8f", 0.1425, 0.1187, 0.7341]}, "method": {"name": "r²SCAN supercell at one k-point, searched from several starting structures in PBEsol, corrected for its size, and set against HSE06's band edges", "program": "VASP 6.6.1, with our DFT code for the band edges and the permittivity, and pydefect 0.10.1 for the correction", "known_error": "Twenty-four acceptors' levels were 0.26 eV from measured ones on average, and mostly too deep; formation energies were 0.5 eV off for Schottky and Frenkel pairs, nearly all in halides, and a like calculation of neutral oxygen vacancies was 0.8 eV off."}, "notes": ["Each charge's spin was chosen at a k-point that splits degenerate levels, and in PBEsol unless another came close there, so a higher one may be the true one. Only the nearest neighbours are listed, so longer bonds may be left out. HSE06 often makes so wide a gap too narrow, by a few tenths of an eV or, in the widest, by over 2 eV, so levels may lie further from one edge or both than is given, and one just inside the true gap may be missed. The edges' error also passes into the formation energies of charged states, and of those with a shallow or localised carrier.", "The remaining notes are on the crystal's structure and ground state.", "A real form can lie above another if it is made at high pressure or temperature. DFT can also misrank two forms, as r²SCAN puts rutile above anatase, and hcp Co above bcc.", "The gap in r²SCAN is typically 20 to 30% too narrow, by our tests."], "caution": "Some of these results are doubtful; see the notes after them.", "values": {"host_band_gap_eV": 6.0, "stable_charges": [1, 0, -1], "transition_levels": [{"charges": "+1/0", "above_valence_band_eV": 1.43, "below_conduction_band_eV": 4.57}, {"charges": "0/-1", "above_valence_band_eV": 3.16, "below_conduction_band_eV": 2.84}], "formation_energy_with_fermi_level_at_valence_band_top_eV": {"+1": 1.19, "0": 2.62, "-1": 5.77}, "formation_energy_with_fermi_level_in_mid_gap_eV": 2.62, "growth_for_these_energies": {"favours_the_defect": "most", "chemical_potentials_from_elements_at_0_K_eV": {"N": -1.03, "O": -3.39}, "in_equilibrium_with": ["N₂ gas at 1000 K and 1 bar", "solid BaSi₂O₅ from the Materials Project", "solid GaN from the Materials Project"]}, "unpaired_electrons": {"+1": 2, "0": 1, "-1": 0}, "capture_of_a_carrier": {"charge_before": -1, "captures": "hole", "zero_phonon_line_eV": 3.16, "relaxation_energy_eV": 1.22, "mean_phonon_energy_meV": 72, "huang_rhys_factor": 16.9, "classical_barrier_to_nonradiative_capture_eV": 0.76, "emission_peak_if_radiative_eV": 1.93, "emission_width_at_300_K_eV": 0.75}}, "structure": {"cell": {"a": 13.497, "b": 13.243, "c": 8.75, "beta": 100.86}, "sites": [["Ba", "8f", 0.1861, 0.2499, 0.2157], ["Ga", "8f", 0.0762, 0.1239, 0.534], ["Ga", "8f", 0.1301, 0.434, 0.886], ["Si", "8f", 0.0766, 0.3621, 0.5204], ["Si", "8f", 0.1444, 0.0706, 0.9046], ["O", "8f", 0.0447, 0.3676, 0.9917], ["O", "8f", 0.0604, 0.1172, 0.9967], ["O", "8f", 0.1072, 0.2496, 0.4689], ["O", "8f", 0.1159, 0.4308, 0.3894], ["O", "8f", 0.1353, 0.051, 0.3984], ["O", "8f", 0.1376, 0.3838, 0.6951], ["O", "8f", 0.1425, 0.1187, 0.7341], ["O", "8f", 0.2499, 0.1159, 0.0043]], "relaxed_in": "r²SCAN", "starting_structure": "a measured one from the Crystallography Open Database"}, "ground_state": {"method": "r²SCAN", "program": "our DFT code", "energy_above_hull_meV_per_atom": 10, "magnetic_order": "none"}, "notes_on_the_results": {"notes": ["Charges from +1 to −1 were calculated, in a supercell of 104 atoms whose images lie 12.0 Å apart. There, at one mean-value k-point, away from Γ, VASP relaxed twelve defect structures with PBEsol, and then, with r²SCAN, the best at each charge that the defect held. A relaxation stops, often at its first step in the second functional, once it is predicted to gain under 4 meV more in the first or 8 meV in the second, and that gain is counted. One that runs out of steps may have up to 50 meV left. The size correction (after Kumagai and Oba) uses a static permittivity of 6.3 to 9.7 by axis. Of three sites it is on the one that is lowest at a charge of −1, by 0.01 and 0.09 eV in PBEsol. Its other charges were started only there, and on another site its levels may differ. Of the eight sites that O has, only three were calculated.", "Aligned by the mean electrostatic potential, HSE06's valence-band top lies 0.84 eV below r²SCAN's, and its conduction-band bottom 0.37 eV above r²SCAN's, whose gap is 4.80 eV with the supercell's settings. Unless it is said below, a deep level stays put while those edges move, so its depth changes by that edge's shift.", "At a charge of −1, it has 1 Si at 1.64 Å and 1 Ga at 1.79 Å, where O had 1 Si at 1.62 Å and 1 Ga at 1.81 Å. At a charge of 0, with one unpaired electron and 83% of the atoms' spin on one N, it has 1 Si at 1.72 Å and 1 Ga at 1.86 Å, where O had 1 Si at 1.62 Å and 1 Ga at 1.81 Å. At a charge of +1, with two unpaired electrons and 78% of the atoms' spin on one N, it has 1 Si at 1.77 Å and 1 Ga at 1.94 Å, where O had 1 Si at 1.62 Å and 1 Ga at 1.81 Å, and lies 0.4 Å off the site.", "At a charge of −1 the defect can capture a hole from the valence-band top, which frees 3.16 eV. The atoms then move, by 3.9 amu^½ Å in mass-weighted distance, and give 1.22 eV to phonons, so the emission peaks at 1.93 eV. Of that relaxation, 0.42 eV is the correction for the cell's size, mostly for the ions' polarisation beyond it. The motion and its forces are only those within the cell. By the forces that set off that motion, the phonons' mean energy is 72 meV, and so the Huang–Rhys factor is 17. That makes the band 0.70 eV wide at half its height in the cold, and 0.75 eV at 300 K. The two states' parabolas cross 0.76 eV up, which is the classical barrier to capture without light. Any error in HSE06's gap passes into these energies. Stiff modes rule the phonons' mean energy, so the Huang–Rhys factor is a lower bound. The hole is taken from its band's edge, though by this method it first traps itself in this crystal, by 1.00 eV, which would lower the zero-phonon line by as much. In our tests in GaN, this method's emission peaks were 0.15 to 0.9 eV too low.", "N₂ and O₂ are taken as no richer than at 1000 K and 1 bar, and all else is at 0 K. With the Fermi level less than 0.23 eV below the conduction-band bottom its energy is below zero, so it would form until it had pushed the Fermi level back.", "The remaining notes are on the crystal's structure and ground state.", "The crystal lies 10 meV per atom above another structure of this formula, one built by analogy with a form of BaAl₂Si₂O₈, in space group P2_1/c."]}, "run_times": {"this_property": ["Our DFT code, r²SCAN single point (52 atoms, 18 k-points): 15 s on 16 vCPUs (AMD EPYC).", "Our DFT code, HSE06 single point (52 atoms, 8 k-points): 4.4 min on 32 vCPUs (AMD EPYC).", "Our DFT code, r²SCAN single point with band energies (52 atoms, 30 k-points, bands at 4 k-points): 23 s on 16 vCPUs (AMD EPYC).", "Our DFT code, r²SCAN DFPT Γ-point phonons, permittivity and Born charges with their ground state (52 atoms, 18 k-points, further k-points of its own for the field's response): 5.2 min on 16 vCPUs (Intel Xeon).", "pydefect, finite-size charge corrections, 12 runs: 2 to 3 s each on 4 vCPUs, summing to 25 s.", "Its runs, timed or not, include those on the perfect crystal, and any on an element, but not those behind its hull of competing phases."]}}